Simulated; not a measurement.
{"formula": "VMoO5", "space_group": "P1", "property": "orbital make-up of the electronic states", "method": {"name": "r²SCAN+U+rVV10 (U = 1 eV on V and 2.7 eV on Mo), with Löwdin's projections of the states", "program": "our DFT code", "known_error": "In our tests on eleven compounds of Cr to Ni, VASP's U, which acts on other orbitals than our DFT code's, gave the d states 1 to 9 points more of the valence edge, in one made the lowest empty state another band's, and moved the d states' centre up by up to 0.4 eV and the anion's p down by up to 0.6 in the five where those were compared, while another choice of orbitals often changes a share by 10 to 60% of itself."}, "notes": ["Our DFT code projects the states on free atoms' orbitals, made orthogonal by Löwdin's method, and our own script averages over energy, so counts and shares are approximate.", "A shell's centre is the mean energy of the middle 80% of its filled states, over all its element's atoms, and its marks are the means around their 10% and 90% points. Its count includes its share of the bonds, so a formally empty shell has one too.", "What a shell has below the lowest energy that is counted, as in the 2s bands of N, O and F, is left out, so its count can be short.", "Energies are from the valence-band top, and states are counted down to −12 eV. A shell may have gaps between its marks, so its centre is a mean and needn't be a level. Weight in a distant band can pull a mark far out, and the centre too.", "The U lowers the filled states of the shell that it acts on and raises the empty ones, so these figures depend on its size.", "The shares of the highest filled and the lowest empty state are means over any states that are degenerate with them. Those within 0.3 eV can differ, since a flatter band nearby can outweigh that state.", "The rest of the states lies in shells that aren't named, such as most elements' outer s, or in no orbital, as between the atoms. Most metals' empty p shells aren't projected on, so their neighbours' counts and shares take in part of that weight.", "The remaining notes are on the crystal's structure and ground state.", "r²SCAN+U+rVV10 can choose the wrong magnetic order, or give one to a crystal that really has none.", "A U can give moments to a compound with one d electron that really has none, as it does the metal SrVO₃, and VO₂, whose ions really pair."], "caution": "The crystal's structure or ground state is in some doubt; see the notes after the results.", "values": {"filled_shells": {"V 3d": {"electrons_per_atom": 3.0, "centre_eV": -3.88, "lower_mark_eV": -6.4, "upper_mark_eV": -0.3}, "Mo 4d": {"electrons_per_atom": 3.3, "centre_eV": -5.79, "lower_mark_eV": -7.3, "upper_mark_eV": -3.0}, "O 2p": {"electrons_per_atom": 4.7, "centre_eV": -4.2, "lower_mark_eV": -6.7, "upper_mark_eV": -2.3}}, "shares_within_0.3_eV_of_the_valence_band_top_percent": {"V 3d": 67, "O 2p": 19, "Mo 4d": 11, "the rest": 2}, "shares_within_0.3_eV_of_the_conduction_band_bottom_percent": {"Mo 4d": 40, "V 3d": 31, "O 2p": 25, "the rest": 4}, "shares_of_the_highest_filled_state_percent": {"V 3d": 66, "O 2p": 23, "Mo 4d": 9, "the rest": 2}, "shares_of_the_lowest_empty_state_percent": {"V 3d": 38, "Mo 4d": 35, "O 2p": 23, "the rest": 4}, "other_spins_edge_below_the_valence_band_top_eV": 1.58, "other_spins_edge_above_the_conduction_band_bottom_eV": 0.13, "top_and_bottom_have_opposite_spins": false}, "structure": {"cell": {"a": 5.457, "b": 6.304, "c": 13.696, "alpha": 77.04, "beta": 91.87, "gamma": 77.76}, "sites": [["V", "1a", 0, 0, 0], ["V", "1a", 0.0585, 0.7925, 0.5796], ["V", "1a", 0.2034, 0.6016, 0.3926], ["V", "1a", 0.594, 0.7886, 0.1953], ["V", "1a", 0.6567, 0.5965, 0.7727], ["Mo", "1a", 0.2311, 0.4304, 0.9702], ["Mo", "1a", 0.4255, 0.1662, 0.8017], ["Mo", "1a", 0.4367, 0.0167, 0.3784], ["Mo", "1a", 0.8273, 0.3785, 0.5948], ["Mo", "1a", 0.829, 0.2137, 0.1743], ["O", "1a", -0.0399, 0.6733, 0.3143], ["O", "1a", -0.0046, 0.2795, 0.0449], ["O", "1a", 0.0619, 0.5193, 0.524], ["O", "1a", 0.0805, 0.1408, 0.2597], ["O", "1a", 0.1226, 0.7013, 0.9865], ["O", "1a", 0.1715, 0.2612, 0.7154], ["O", "1a", 0.2028, 0.8707, 0.4487], ["O", "1a", 0.2583, 0.1243, 0.9211], ["O", "1a", 0.3023, 0.7205, 0.659], ["O", "1a", 0.3297, 0.2966, 0.3873], ["O", "1a", 0.3504, 0.8805, 0.1153], ["O", "1a", 0.3985, 0.4695, 0.8514], ["O", "1a", 0.4488, 0.7385, 0.3175], ["O", "1a", 0.4853, 0.3333, 0.0574], ["O", "1a", 0.5367, 0.8945, 0.7865], ["O", "1a", 0.5683, 0.4661, 0.5122], ["O", "1a", 0.5817, 0.0783, 0.2504], ["O", "1a", 0.6976, 0.9258, 0.4604], ["O", "1a", 0.6606, 0.3191, 0.7248], ["O", "1a", 0.7045, 0.5194, 0.1824], ["O", "1a", 0.7634, 0.0723, 0.9158], ["O", "1a", 0.813, 0.6555, 0.6516], ["O", "1a", 0.8336, 0.939, 0.1235], ["O", "1a", 0.8939, 0.5233, 0.8572], ["O", "1a", 0.9338, 0.095, 0.5886]], "relaxed_in": "r²SCAN+U+rVV10 (U = 1 eV on V and 2.7 eV on Mo)", "starting_structure": "a calculated one from the Materials Project"}, "ground_state": {"method": "r²SCAN+U+rVV10", "program": "our DFT code", "energy_above_hull_meV_per_atom": 32, "magnetic_order": "ferromagnetic"}, "notes_on_the_results": {"notes": ["The remaining notes are on the crystal's structure and ground state.", "The crystal's strongest bonds, judged by their lengths, formed layers before its relaxation, and now form a three-dimensional network.", "The crystal lies 32 meV per atom above another structure of this formula, one from our own calculations in space group P4/n.", "Another structure of this formula, one from the Materials Project in space group P4/n, lies 11 meV per atom below the crystal.", "The electrons with a U may settle in several states, and this is the lowest that a search found in this cell.", "The gap in r²SCAN+U+rVV10 may be too narrow, but a U on Mo or W can also open a gap in a crystal that is really a metal."]}, "run_times": {"this_property": ["Our DFT code, r²SCAN+U+rVV10 single point with density of states (35 atoms, 75 k-points, 550-point k-mesh for the density of states, spin-polarised): 17 min on 16 vCPUs (AMD EPYC)."]}}